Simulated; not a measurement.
{"formula": "Sr2ZnP2", "space_group": "Ibam", "property": "self-trapping of a carrier as a small polaron", "of": {"carrier": "electron"}, "method": {"name": "r²SCAN+rVV10 supercell at one k-point, searched from several distortions in PBEsol, with the carrier's self-interaction avoided by taking its energy from an orbital of the distorted, neutral cell and its forces from a run with a twentieth of it", "program": "VASP 6.6.1, with our DFT code for the permittivities", "known_error": "In 34 cases in oxides and halides, of which only three were free holes, it agreed with measurement on whether a carrier traps itself."}, "notes": ["A starting distortion around a single atom was calculated for Sr and Zn, and for no other element."], "caution": "The crystal's structure or ground state is in some doubt; see the notes after the results.", "values": {"trapping_energy_eV": 0.0}, "structure": {"cell": {"a": 6.443, "b": 12.456, "c": 6.173}, "sites": [["Sr", "8j", 0.1912, 0.3594, 0], ["Zn", "4a", 0, 0, 0.25], ["P", "8j", 0.2089, 0.1109, 0]], "relaxed_in": "r²SCAN+rVV10", "starting_structure": "a calculated one from the Open Quantum Materials Database"}, "ground_state": {"method": "r²SCAN+rVV10", "program": "our DFT code", "energy_above_hull_meV_per_atom": 0, "magnetic_order": "none"}, "notes_on_the_results": {"notes": ["The supercell has 50 atoms, and its images lie 11.6 Å apart. In that cell, at one mean-value k-point, away from Γ, VASP relaxed three starting distortions with PBEsol, in which none bound the electron, and then the likeliest of them with r²SCAN+rVV10. In r²SCAN+rVV10, at that k-point, the undistorted cell's lowest empty orbital is 48% on Sr, 33% on Zn and 18% on P, counting only what lies within spheres about the atoms, which would miss much of it if it is s-like.", "No self-trapped electron was found. From the likeliest starting structure it spread too far to count as localised in both functionals, even when the forces that it exerts on the atoms were artificially increased. So the trapping energy is given as 0. A large polaron, wider than the cell, isn't ruled out.", "The remaining notes are on the crystal's structure and ground state.", "At its size, the gap in r²SCAN+rVV10 is typically 20 to 40% too narrow, by our tests, and can be under half the real one."]}, "run_times": {"this_property": ["Our DFT code, r²SCAN single point, 2 runs (10 atoms): 10 s (36 k-points) and 14 s (147 k-points) on 4 vCPUs (AMD EPYC).", "Our DFT code, r²SCAN single point with band energies, 2 runs (10 atoms, 36 k-points): 8 s (bands at 8 k-points) and 21 s (bands at 63 k-points) on 4 vCPUs (AMD EPYC).", "Our DFT code, r²SCAN DFPT Γ-point phonons, permittivity and Born charges with their ground state (10 atoms, 96 k-points, further k-points of its own for the field's response): 40 s on 16 vCPUs (Intel Xeon)."]}}